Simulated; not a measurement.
{"formula": "C8H22I6N2Pb", "space_group": "P2_1/c", "property": "point defect", "of": {"defect": "C vacancy", "site": ["C", "4e", 0.2599, 0.5723, 0.9462]}, "method": {"name": "r²SCAN+rVV10 supercell at one k-point, searched from several starting structures in PBEsol, corrected for its size, and set against HSE06's band edges", "program": "VASP 6.6.1, with our DFT code for the band edges and the permittivity, and pydefect 0.10.1 for the correction"}, "notes": ["Charges from +2 to −2 were calculated, in a supercell of 156 atoms whose images lie 12.2 Å apart. There, at one mean-value k-point, away from Γ, VASP relaxed 16 defect structures with PBEsol, and then, with r²SCAN+rVV10, the best at each charge that the defect held. A relaxation stops, often at its first step in the second functional, once it is predicted to gain under 4 meV more in the first or 8 meV in the second, and that gain is counted. One that runs out of steps may have up to 50 meV left. The size correction (after Kumagai and Oba) uses a static permittivity of 5.8 to 9.1 by axis. Of three sites it is on the one that is lowest at a charge of 0, by 0.19 and 1.23 eV in PBEsol. Its other charges were started only there, and on another site its levels may differ. Of the four sites that C has, only three were calculated.", "Only the nearest neighbours are listed, so longer bonds may be left out.", "The remaining notes are on the crystal's structure and ground state.", "Without spin–orbit coupling, the gap in r²SCAN+rVV10 of a halide of Tl or Pb is typically about 10% too narrow.", "With spin–orbit coupling a gap in r²SCAN+rVV10 is usually too narrow, so it needn't be nearer the real one than the gap without."], "caution": "Some of these results are doubtful; see the notes after them.", "structure": {"cell": {"a": 15.336, "b": 8.115, "c": 9.062, "beta": 92.04}, "sites": [["N", "4e", 0.1743, 0.0124, 0.4208], ["H", "4e", 0.126, 0.5421, 0.98], ["H", "4e", 0.1564, 0.0114, 0.3102], ["H", "4e", 0.1785, 0.1348, 0.4529], ["H", "4e", 0.2493, 0.6309, 0.1762], ["H", "4e", 0.2505, 0.7007, 0.9132], ["H", "4e", 0.2856, 0.0707, 0.6421], ["H", "4e", 0.3054, 0.514, 0.8723], ["H", "4e", 0.3854, 0.6877, 0.3558], ["H", "4e", 0.3944, 0.7401, 0.0902], ["H", "4e", 0.4035, 0.0266, 0.8303], ["H", "4e", 0.4269, 0.5349, 0.0569], ["Pb", "2a", 0, 0, 0], ["C", "4e", 0.2599, 0.5723, 0.9462], ["C", "4e", 0.2912, 0.5578, 0.1062], ["C", "4e", 0.3864, 0.6123, 0.1259], ["C", "4e", 0.4151, 0.5958, 0.2863], ["I", "4e", 0.039, 0.6777, 0.193], ["I", "4e", 0.2062, 0.0672, 0.0323], ["I", "4e", 0.4459, 0.1302, 0.1754]], "relaxed_in": "r²SCAN+rVV10", "starting_structure": "a measured one from the Crystallography Open Database"}, "values": {"stable_charges": null, "transition_levels": null, "formation_energy_with_fermi_level_at_valence_band_top_eV": null, "formation_energy_with_fermi_level_in_mid_gap_eV": null}, "ground_state": {"method": "r²SCAN+rVV10", "program": "our DFT code", "energy_above_hull_meV_per_atom": 59, "magnetic_order": "none"}, "notes_on_the_results": {"notes": ["The band edges are HSE06's, by our DFT code, 2.8 eV apart. Aligned by the mean electrostatic potential, HSE06's valence-band top lies 0.19 eV below r²SCAN+rVV10's, and its conduction-band bottom 0.13 eV above r²SCAN+rVV10's, whose gap is 2.48 eV with the supercell's settings. These values leave out spin–orbit coupling, which narrows the ground state's gap by 0.72 eV. Unless it is said below, a deep level stays put while those edges move, so its depth changes by that edge's shift.", "The defect's levels aren't settled, since at a charge of −2 a run didn't finish or didn't settle.", "The study goes on without counting those runs of the defect, so none of the numbers below is settled. The states that are counted give no level in the gap.", "At a charge of 0, one H atom nearby moves 1.3 Å, into the empty site, and then has 1 N at 1.02 Å, while 4 other H atoms move 0.7 to 1.1 Å, and 4 atoms have between them formed 1 H–N bond of 1.02 Å and 1 C–H bond of 1.10 Å.", "Formation energy, not settled: −0.17 eV with the Fermi level in mid-gap (−0.17 eV at the valence-band top and −0.17 eV at the conduction-band bottom), with a chemical potential, counted from the element at 0 K, of 0.00 eV for C, in equilibrium with elemental C, solid CH₄ from the Materials Project, solid NH₄I₃ from the Materials Project and solid NH₄I from the Materials Project. By these energies the crystal can't form from H₂, I₂ and N₂ at 1000 K and 1 bar (−0.71 eV for H, −1.06 eV for I and −1.03 eV for N), so, of the growths that its competing phases allow, the one that needs the least of those gases is taken, whether or not it is the best. Where the energy is below zero, the defect would form until it had moved the Fermi level. These energies put the crystal 59 meV per atom above its competing phases of other formulas, so it is taken as level with them, which narrows the chemical potentials' range or fixes them.", "At a charge of −2 at least one starting structure didn't settle, or rearranged the whole cell, and is left out.", "The remaining notes are on the crystal's structure and ground state.", "The ground state's band edges weren't searched for again with spin–orbit coupling, so its gap with that may be too wide."], "on_the_method": {"known_error": "This sort of defect wasn't checked systematically, but donors' levels deeper than 0.1 eV were 0.4 eV from measured ones on average, and anion vacancies' 0.6 eV; formation energies were 0.5 eV off for Schottky and Frenkel pairs, nearly all in halides, and a like calculation of neutral oxygen vacancies was 0.8 eV off."}}, "run_times": {"this_property": ["Our DFT code, r²SCAN single point, 2 runs (78 atoms): 15 s (8 k-points) and 20 s (36 k-points) on 16 vCPUs (AMD EPYC).", "Our DFT code, r²SCAN single point with band energies, 3 runs (78 atoms): from 13 s (8 k-points, bands at 7 k-points) to 25 s (18 k-points, bands at 4 k-points) on 16 vCPUs, summing to 63 s.", "Our DFT code, HSE06 single point with band energies (78 atoms, 4 k-points, bands at 1 k-point): 3.1 min on 32 vCPUs (Intel Xeon).", "Our DFT code, r²SCAN DFPT Γ-point phonons, permittivity and Born charges with their ground state (78 atoms, 18 k-points, further k-points of its own for the field's response): 18 min on 16 vCPUs (Intel Xeon).", "pydefect, finite-size charge corrections, 13 runs: 2 to 4 s each on 4 vCPUs (AMD EPYC), summing to 34 s.", "Its runs, timed or not, include those on the perfect crystal, and any on an element, but not those behind its hull of competing phases."]}}